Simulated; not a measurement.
{"formula": "Ni4Ir3", "space_group": "I4/mmm", "property": "Bader charges", "method": {"name": "r²SCAN, with Bader's analysis of the density", "program": "our DFT code", "known_error": "In our tests on over 100 crystals, our DFT code's and VASP's mean charges of an element differed by 0.01 e in the median, and by about 0.3 e at most, in perchlorates, where our DFT code's match a calculation with all the electrons."}, "notes": ["Sites are numbered by element in the order of the structure's list, and are given only where an element's atoms differ by 0.05 e or more.", "A Bader charge is not an oxidation state: in a salt it's usually smaller, and in an alloy it also counts how the atoms share the space.", "Our own script averages the atoms' charges, and gives any maximum of the density on a bond between two like atoms of a non-metal or metalloid to those atoms.", "Electrons between the atoms, as in an electride, count as an atom's unless the density has a maximum there.", "The values leave out spin–orbit coupling.", "The remaining notes are on the crystal's structure and ground state.", "The magnetic orders were compared without spin–orbit coupling, which is strong on Ir, and can change which is lowest.", "r²SCAN can give a metal moments that are too large, or that the real one lacks, and can choose the wrong order."], "caution": "The crystal's structure or ground state is in some doubt; see the notes after the results.", "structure": {"cell": {"a": 2.654, "c": 24.546}, "sites": [["Ni", "4e", 0, 0, 0.1386], ["Ni", "4e", 0, 0, 0.4281], ["Ir", "2a", 0, 0, 0], ["Ir", "4e", 0, 0, 0.2887]], "relaxed_in": "r²SCAN", "starting_structure": "a calculated one from the Alexandria database"}, "values": {"mean_charges_e": {"Ni": 0.15, "Ir": -0.2}, "charges_of_unlike_sites_e": {"Ir1": -0.31, "Ir2": -0.14}, "mean_basin_volumes_Å3": {"Ni": 10.5, "Ir": 14.8}}, "ground_state": {"method": "r²SCAN", "program": "our DFT code", "energy_above_hull_meV_per_atom": 76, "magnetic_order": "antiferromagnetic", "kind_of_order_is_decided_in_this_method": false}, "notes_on_the_results": {"notes": ["The remaining notes are on the crystal's structure and ground state.", "The magnetic order is undecided, since the lowest states are too close to rank with confidence."]}, "run_times": {"this_property": ["Our DFT code, r²SCAN single point with Bader charges (14 atoms, 484 k-points, spin-polarised): 45 s on 16 vCPUs (AMD EPYC)."]}}